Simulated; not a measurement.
{"formula": "Au2(SeO3)2(SeO4)", "space_group": "Cmc2_1", "property": "point defect", "of": {"defect": "Sr on Au's site"}, "method": {"name": "DD-RSH-CAM supercell at one k-point, with the atoms held where r²SCAN+rVV10 left them after a search in PBEsol, and corrected for its size", "program": "VASP 6.6.1, with our DFT code for the band gap and the permittivities, and pydefect 0.10.1 for the correction", "known_error": "Seventeen donors' levels were 0.19 eV from measured ones on average, but the six deeper than 0.1 eV were 0.4 off and the worst 1.7."}, "notes": ["Charges from +1 to −1 were calculated, in a supercell of 90 atoms whose images lie 10.4 Å apart. There, at one mean-value k-point, away from Γ, VASP relaxed twelve defect structures with PBEsol, and then, with r²SCAN+rVV10, the best at each charge that the defect held. A relaxation stops, often at its first step in the second functional, once it is predicted to gain under 4 meV more in the first or 8 meV in the second, and that gain is counted. One that runs out of steps may have up to 50 meV left. The size correction (after Kumagai and Oba) uses a static permittivity of 4.3 to 8.4 by axis.", "The remaining notes are on the crystal's structure and ground state.", "In our tests on compounds of Rh, Ir, Pd, Pt or Au with oxygen or a halogen, the gap in r²SCAN+rVV10 was typically 30 to 50% narrower than HSE06's, which may itself be too wide."], "caution": "Some of these results are doubtful; see the notes after them.", "values": {"stable_charges": null, "transition_levels": null}, "structure": {"cell": {"a": 16.738, "b": 6.293, "c": 8.269}, "sites": [["Au", "8b", 0.1597, 0.0324, 0], ["Se", "4a", 0, 0.1351, 0.6558], ["Se", "8b", 0.1605, 0.4587, 0.3785], ["O", "4a", 0, 0.2349, 0.476], ["O", "4a", 0, 0.2897, 0.8111], ["O", "8b", 0.0793, 0.0362, 0.1783], ["O", "8b", 0.1533, 0.3461, 0.0219], ["O", "8b", 0.1698, 0.2776, 0.535], ["O", "8b", 0.2402, 0.0287, 0.8212]], "relaxed_in": "r²SCAN+rVV10", "starting_structure": "a measured one from the Crystallography Open Database"}, "ground_state": {"method": "r²SCAN+rVV10", "program": "our DFT code", "energy_above_hull_meV_per_atom": 8, "magnetic_order": "none"}, "notes_on_the_results": {"notes": ["VASP then ran DD-RSH-CAM on three of the defect's structures and on the perfect cell, with the atoms held. Those are the states that were stable in r²SCAN or might become so, and the hybrid hasn't tested any other charge. The valence-band top is the perfect cell's highest level, moved by r²SCAN's step from its k-point to the true top, and the gap of 4.0 eV is DD-RSH-CAM's by our DFT code. These values leave out spin–orbit coupling, which widens the ground state's gap by 0.08 eV. DD-RSH-CAM's share of exact exchange falls from 100% at short range to 23% at long range, which is the inverse of the crystal's electronic permittivity, and is half way between at 0.4 Å. Where a band edge is made of d levels whose shell isn't full, DD-RSH-CAM's gap can be far too wide: by 1 to 3 eV in the monoxides from MnO to NiO (Liu et al., 2020, J. Phys.: Condens. Matter 32, 015502). In our tests it is 0.7 eV too wide in TiO₂, whose shell is empty, and in LiCoO₂, whose cobalt has no moment, it is 6.5 eV where HSE06 gives 4.2.", "Its levels in DD-RSH-CAM aren't settled, since not every run finished soundly.", "Counting from the valence-band top, the study from r²SCAN+rVV10's energies, in HSE06's gap of 2.7 eV, has (0/−1) at 1.43 eV. That puts (0/−1) 1.23 eV below HSE06's conduction-band bottom.", "These further numbers aren't settled. By DD-RSH-CAM's own states, at 0 and −1, (0/−1) lies 1.86 eV below the conduction-band bottom."]}, "run_times": {"this_property": ["Our DFT code, r²SCAN DFPT permittivity and Born charges with their ground state (30 atoms, 48 k-points, further k-points of its own for the field's response): 4.3 min on 16 vCPUs (AMD EPYC).", "Our DFT code, RPA@r²SCAN dielectric matrix at one q-point with its ground state (30 atoms, 3 k-points, 1,817 empty bands, 150 eV screening cutoff): 81 s on 16 vCPUs (AMD EPYC).", "Our DFT code, DD-RSH-CAM single point (30 atoms, 48 k-points): 3.3 min on 32 vCPUs (AMD EPYC).", "Our DFT code, r²SCAN single point (30 atoms, 24 k-points): 29 s on 4 vCPUs (AMD EPYC).", "Our DFT code, r²SCAN single point (30 atoms, 96 k-points): 18 s on 16 vCPUs (AMD EPYC).", "Our DFT code, r²SCAN single point with band energies (30 atoms, 24 k-points, bands at 49 k-points): 26 s on 16 vCPUs (AMD EPYC).", "Our DFT code, r²SCAN single point with band energies, 2 runs (30 atoms): 30 s (24 k-points, bands at 8 k-points) and 31 s (48 k-points, bands at 4 k-points) on 4 vCPUs.", "Our DFT code, HSE06 single point (30 atoms, 48 k-points): 2.3 min on 32 vCPUs (AMD EPYC).", "Our DFT code, r²SCAN DFPT Γ-point phonons, permittivity and Born charges with their ground state (30 atoms, 48 k-points, further k-points of its own for the field's response): 12 s on one H100 GPU.", "pydefect, finite-size charge corrections, 12 runs: 2 to 4 s each on 4 vCPUs, summing to 28 s.", "Its runs, timed or not, include those on the perfect crystal, and the semilocal search for the defect's structures."]}}